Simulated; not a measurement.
{"formula": "Na2LiNpBr6", "space_group": "R3", "property": "relaxed structure and formation energy", "method": {"name": "r²SCAN+U (U = 1 eV on Np)", "program": "dft", "known_error": "On 18 oxides and halides of Np and Pu in our tests, each left out of the fit of its elements' energies, it missed measured formation enthalpies by 0.04 eV per atom on average, but, partly against estimated enthalpies, it put some halides 0.05 to 0.27 too low."}, "notes": ["A learned potential took the relaxation's first steps, and DFT finished it. No distortion of lower symmetry was looked for, except any that an order of spins or orbitals brings, so the crystal may be unstable against one.", "The values with spin–orbit coupling rest on a further run, with no atom moved and the spins started along c. All the others leave it out.", "The hull is built from a list of measured and predicted phases of these elements, in the same method. Most of those were relaxed by a learned potential and then loosely by DFT, which in a few left the potential's cell as it was.", "The energies of the metals with a U, and of O₂, F₂ and Cl₂, each have a shift that is fitted to measured formation enthalpies.", "In our tests on halides, partly against estimated enthalpies, the method favoured trivalent Np too much, by up to 0.25 eV per atom, which bears on the energy above the hull.", "A label such as Na1 counts that element's sites, in the structure's order.", "The formation energy is relative to bcc Na, bcc Li, Np's fitted energy and solid Br₂.", "Our list of phases has no other structure of this formula, so none was compared.", "The moments on neptunium are the spins alone, without the orbital moment, which opposes the spin and is usually as large or larger. The real moments on neptunium, and their order, may be quite different, or they may vanish.", "Neptunium has no stable isotope, so this crystal is radioactive.", "The formation energy isn't corrected for spin–orbit coupling.", "In our tests on NpO₂ and PuO₂, the gap in r²SCAN+U was 0.9 to 1.4 eV too narrow (against the measured gaps in McCleskey et al., J. Appl. Phys. 113, 013515, 2013).", "r²SCAN+U can choose the wrong magnetic order, or give one to a crystal that really has none."], "caution": "Some of these results are doubtful; see the notes after them.", "values": {"formation_energy_eV_per_atom": -1.83, "energy_above_hull_meV_per_atom": 32, "band_gap_eV": 2.79, "gap_is_direct": false, "least_direct_gap_eV": 2.81, "density_g_per_cm3": 4.21, "volume_Å3_per_atom": 30.36, "magnetic_order": "ferromagnetic", "kind_of_order_is_decided_in_this_method": false, "net_moment_μB_per_formula_unit": 4.0, "band_gap_with_spin_orbit_eV": 2.76, "dimensions_of_bonding": 3, "is_polar": true, "nearest_neighbours_Å": {"Li–Br": 2.73, "Np–Br": 2.89, "Na–Br": 2.9}, "neighbours": {"Na1": "6 Br (3 at 2.94 and 3 at 3.03 Å) [NaBr₆ octahedron, angles 79 to 101°]", "Na2": "6 Br (3 at 2.90 and 3 at 3.05 Å) [NaBr₆ octahedron, angles 80 to 104°]", "Li": "6 Br (3 at 2.73 and 3 at 2.92 Å) [LiBr₆ octahedron, angles 82 to 99°]", "Np": "6 Br (3 at 2.89 and 3 at 2.93 Å) [NpBr₆ octahedron, angles 84 to 94°]", "Br1": "1 Li at 2.73 Å, 1 Np at 2.93 Å and 2 Na at 2.94 and 3.05 Å", "Br2": "1 Np at 2.89 Å, 2 Na at 2.90 and 3.03 Å and 1 Li at 2.92 Å"}, "shortest_distances_of_other_pairs_Å": {"Na–Np": 3.88, "Na–Li": 3.98}, "lowest_mixture_of_other_formulas": [{"formula": "NaBr", "space_group": "Fm-3m", "share_of_atoms": 0.4, "formation_energy_eV_per_atom": -1.807, "structure_is_from": "the Materials Project"}, {"formula": "NpBr3", "space_group": "P6_3/m", "share_of_atoms": 0.4, "formation_energy_eV_per_atom": -1.975, "structure_is_from": "the Materials Project"}, {"formula": "LiBr", "space_group": "P6_3mc", "share_of_atoms": 0.2, "formation_energy_eV_per_atom": -1.743, "structure_is_from": "the Materials Project"}], "energy_above_that_mixture_meV_per_atom": 32}, "structure": {"cell": {"a": 7.277, "c": 19.861}, "sites": [["Na", "3a", 0, 0, 0], ["Na", "3a", 0, 0, 0.4971], ["Li", "3a", 0, 0, 0.2002], ["Np", "3a", 0, 0, 0.6926], ["Br", "9b", 0.0318, 0.6881, 0.2661], ["Br", "9b", 0.0403, 0.3531, 0.7706]], "relaxed_in": "r²SCAN+U (U = 1 eV on Np)", "before_relaxation": {"source": "a calculated one from the Alexandria database", "space_group": "R3", "cell": {"a": 7.343, "c": 19.958}, "sites": [["Na", "3a", 0, 0, 0], ["Na", "3a", 0, 0, 0.497], ["Li", "3a", 0, 0, 0.2007], ["Np", "3a", 0, 0, 0.6934], ["Br", "9b", 0.0378, 0.694, 0.2684], ["Br", "9b", 0.0447, 0.349, 0.7723]]}}, "notes_on_the_results": {"notes": ["Through its 6 Br, Na1 shares a face with 1 Li, edges with 3 Np, and corners with 6 Na (Na–Br–Na 127 to 128°) and 3 Li. Through its 6 Br, Na2 shares a face with 1 Np, edges with 3 Li, and corners with 6 Na (Na–Br–Na 127 to 128°) and 3 Np. Through its 6 Br, Li shares a face with 1 Na, edges with 3 Na, and corners with 3 Na and 6 Np. Through its 6 Br, Np shares a face with 1 Na, edges with 3 Na, and corners with 3 Na and 6 Li.", "The LiBr in the mixture lies 7 meV per atom below its usual form, which is in space group Fm-3m (COD 9008664).", "The magnetic order is undecided, since the lowest states are too close to rank with confidence. The spins lie 7.3 Å or more apart and hardly couple, so they would be paramagnetic at all but the lowest temperatures.", "Occupations of the f shells' natural orbitals, out of 1 for each spin, with U = 1 eV on Np: Np, majority 1.00 × 4, 0.04 × 2, 0.01 and minority 0.03 × 3, 0.01 × 3, 0.00. These 5f orbitals are found without spin–orbit coupling, which would mix them, so the real states are combinations of them.", "The electrons with a U may settle in several states, and this is the lowest that a search found in this cell.", "The band gap is indirect, from Γ to the zone-boundary point k = (0.5, 0, 0.5). Both edges of the gap belong to the majority spin. The least direct gap within one spin lies at Γ. Here k is in the reciprocal axes of the conventional cell."]}, "run_times": {"relaxation_and_ground_state": ["The learned potential PET-OMat, first guess at the structure, which DFT may not use (10 atoms): 8 s on 4 vCPUs (AMD EPYC).", "r²SCAN+U single point, 9 runs (spin-polarised): from 23 s (10 atoms, 16 k-points, light settings) to 3.8 min (10 atoms, 128 k-points) on 4 vCPUs (Intel Xeon), summing to 12 min.", "r²SCAN+U single point, 3 runs (20 atoms, spin-polarised): from 33 s (32 k-points, light settings) to 2.9 min (64 k-points) on 16 vCPUs (Intel Xeon), summing to 4.2 min.", "r²SCAN+U search for the lowest filling of the orbitals, 2 runs (10 atoms, 2×2×2 k-mesh, spin-polarised, light settings): 28 to 34 s each on 4 vCPUs (Intel Xeon).", "r²SCAN+U relaxation (10 atoms, 50 k-points, spin-polarised, 6 steps): 90 s on 16 vCPUs (Intel Xeon).", "r²SCAN+U single point with band energies, 2 runs (10 atoms, 128 k-points, spin-polarised): 43 s (bands at 26 k-points) and 58 s (bands at 40 k-points) on 16 vCPUs (Intel Xeon).", "r²SCAN+U single point with band energies (10 atoms, 25 k-points, bands at 15 k-points, spin-polarised): 70 s on 4 vCPUs (Intel Xeon).", "r²SCAN+U+SOC single point with band energies (10 atoms, 25 k-points, bands at 15 k-points): 52 s on 16 vCPUs (Intel Xeon).", "Together these used 3.1 vCPU-hours."]}}